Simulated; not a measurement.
{"stack_from_the_bottom_up": "Cu(111) | Al(111)", "subject": "The electrical resistance and the adhesion of a clean, sharp join of two conductors, as at the floor of a via in a chip's wiring.", "series": ["Sharp joins with Cu(111) (what changes is the other conductor, and with it the match of the lattices)", "Sharp joins with Al(111) (what changes is the other conductor, and with it the match of the lattices)"], "method": {"structure": "Plane-wave PAW r²SCAN in our DFT code, at 0 K, with a smooth cutoff centred on 450 eV and no spin–orbit coupling. The slab has 80 atoms and 49 Å², with vacuum beyond it and a dipole correction. Its crystals share one plane lattice, at which each bulk was relaxed along the normal. Each lead's outer planes keep that bulk's spacing, and the upper ones move as one block. The rest was relaxed with 16 k-points in the plane and 0.2 eV of Gaussian smearing, without spin.", "search": "The learned potentials PET-MAD-XS and PET-MAD proposed forms, in 360 relaxations and short anneals. Those varied each crystal's translation and twin, and the number of each lead's atoms at its face (by whole formula units), which come from or go to its bulk. 2 of 2 independent searches ended within 0.01 J/m² of PET-MAD's lowest. r²SCAN relaxed 6 forms, and the lowest that kept both leads' crystals whole is given. The faces, their terminations and orientation, and the repeat were chosen, and not searched. The interfaces were kept sharp, so mixing and reaction weren't tried.", "resistance": "Landauer transmission at zero bias between two semi-infinite perfect crystals, from plane-wave PAW DFT in our DFT code, in r²SCAN, PBEsol and LAK (the meta-GGA of Lebeda, Aschebrock and Kümmel), all on one structure. The junction's potential comes from a slab of 160 atoms, with about 15 Å or more of each crystal, k-points that span 38 Å or more, a Gaussian smearing of 0.1 eV and no search for lower electronic states. Each crystal's potential comes from a bulk run of its own. The plane waves fade out smoothly around 450 eV in r²SCAN, 360 eV in PBEsol and 570 eV in LAK. The conductance per area, G, is averaged over the electrons' energies at 300 K, with the atoms at rest, and is summed over 100 inequivalent k-points in r²SCAN, on a fixed mesh of 14×14. With G₁ and G₂ the perfect crystals' ballistic conductances, the specific resistance is 1/G − (1/G₁ + 1/G₂)/2, a formula that takes the arriving electrons' directions to be randomised. 1 fΩ m² is 10⁻¹⁵ Ω m².", "adhesion": "The work of adhesion parts two materials. A bare lead is left with a perfect, pure face, for which any atoms come from or go to its bulk. Each half keeps the stack's plane lattice, and was shaken and relaxed by r²SCAN, with no search for reconstructions. The energies are single points with 36 k-points and 0.15 eV of smearing, extrapolated to none, each with a search for lower electronic states, which tries other magnetic orders in r²SCAN only. PBEsol and RPBE use r²SCAN's structures, scaled evenly to their own mean volume of the two leads."}, "checks_and_errors": {"resistance": "This method missed its lab check. On sharp joins of 27 pairs of elemental metals, the main method differed from the resistances measured in cold, mostly sputtered multilayers by a factor of 1.8 on average, with 16 too high, and several off by over threefold. A magnet counted by a quarter of the sum of its two spins' resistances. Without the 4 pairs that mix most in those samples the mean factor was 1.6. Where two pairs' measurements differ by over 75%, it ordered them rightly 83% of the time. Through a layer of h-BN it was many orders of magnitude under the one measurement, whose transferred sheet may not have been in clean contact. We found no usable measurement for a conducting liner, a residue or a compound's join. As a second code, SIESTA with TBtrans repeated 88 of our smaller junctions in PBEsol, on the same structures and by the same formula. Of those, 53 had a liner or residue, and 81 were drawn at random. It gave no result on 2 more. It hadn't finished 2 more. Our DFT code's whole resistance differed from SIESTA's by a median 1.9%, and by at most 17%.", "adhesion": "Works of adhesion missed our lab check, on 12 similar pairs, nearly all with Cu. Clean cells at 0 K differed from the measurements, most of which were made hot, by 99% of their size on average (10 too high).", "our_tests_of_these_stacks": "In 12 stacks, longer leads with refined k-points moved the resistance by under 4%, but by 9% through graphene. In eight, denser k-points moved the work by under 1%. Relaxing 4 Å more of each lead moved the work by up to 3%, and the resistance by up to 4% in six joins and by 5, 9 and 21% through three crystalline films. In 12 joins drawn at random, a search of twice the effort from another seed found a form over 0.01 J/m² lower once, by 0.02 J/m². Another orientation can change both values far more.", "limits": "A real join is often rough, mixed or contaminated. A small repeat has no widely spaced misfit dislocations, and fixes the crystals' orientation and strain."}, "layers_in_r²SCAN": {"lower Cu": {"crystal": "fcc", "surface_cells": 9, "principal_strains_in_the_plane_percent": [-0.7, -0.7], "strain_along_the_normal_percent": 0.5}, "upper Al": {"crystal": "fcc", "surface_cells": 7, "principal_strains_in_the_plane_percent": [0.7, 0.7], "strain_along_the_normal_percent": -0.5, "least_angle_between_its_closest_rows_and_those_of_the_crystal_below_deg": 19}, "atoms_added_to_the_lower_and_the_upper_lead's_perfect_face": [0, 0]}, "resistance": {"by_method": {"r²SCAN": {"specific_resistance_fOhm_m2": 0.381, "conductance_per_fOhm_m2": 0.8365, "perfect_crystal's_ballistic_conductance_per_fOhm_m2": {"lower Cu": 1.11, "upper Al": 1.37}, "percent_of_channels_reflected": {"lower Cu": 24.7, "upper Al": 39.0}, "percent_that_must_reflect_for_want_of_a_channel_at_the_same_wavevector_of_this_cell": {"lower Cu": 2.0, "upper Al": 20.0}, "change_in_the_resistance_on_every_other_k_point_percent": -0.4}, "PBEsol": {"specific_resistance_fOhm_m2": 0.328, "conductance_per_fOhm_m2": 0.8878, "perfect_crystal's_ballistic_conductance_per_fOhm_m2": {"lower Cu": 1.11, "upper Al": 1.44}, "percent_of_channels_reflected": {"lower Cu": 20.0, "upper Al": 38.2}, "percent_that_must_reflect_for_want_of_a_channel_at_the_same_wavevector_of_this_cell": {"lower Cu": 1.0, "upper Al": 23.0}, "change_in_the_resistance_on_every_other_k_point_percent": 2.5}, "LAK": {"specific_resistance_fOhm_m2": 0.408, "conductance_per_fOhm_m2": 0.8133, "perfect_crystal's_ballistic_conductance_per_fOhm_m2": {"lower Cu": 1.11, "upper Al": 1.35}, "percent_of_channels_reflected": {"lower Cu": 26.7, "upper Al": 39.6}, "percent_that_must_reflect_for_want_of_a_channel_at_the_same_wavevector_of_this_cell": {"lower Cu": 2.0, "upper Al": 19.0}, "change_in_the_resistance_on_every_other_k_point_percent": -1.5}}, "range_across_methods_as_percent_of_their_mean": 21.4, "what_it_adds_to_a_via_of_10_by_10_nm_in_r²SCAN_ohm": 3.81, "specific_resistance_if_the_join_scattered_every_electron_at_random_from_r²SCAN's_leads_fOhm_m2": 0.814}, "adhesion": {"lower Cu | upper Al": {"work_of_adhesion_J_m2": {"r²SCAN": 2.55, "PBEsol": 2.68, "RPBE": 1.96}, "work_functions_of_the_parted_faces_in_r²SCAN_eV": {"lower half": 4.89, "upper half": 4.14}}}, "other_low_forms": [{"r²SCAN_energy_over_the_given_form_J_m2": 0.003, "r²SCAN_specific_resistance_fOhm_m2": 0.379}], "bonds_and_charges_in_r²SCAN": {"lower Cu | upper Al": {"spacing_of_the_two_first_layers_A": 2.16, "their_ranges_of_heights_A": [0.33, 0.02], "pairs_of_the_two_materials": {"Cu-Al": {"shortest_A": 2.38, "within_3.04_A": {"per_nm2": 38.7, "mean_A": 2.59}}}, "atoms_at_the_interface": {"lower Cu": {"Cu": {"atoms": 9}}, "upper Al": {"Al": {"atoms": 7}}}}, "the leads' deeper relaxed planes": {"lower Cu": {"Cu": {"atoms": 18}}, "upper Al": {"Al": {"atoms": 14}}}}, "structure": {"about": "The relaxed slab. Its first 18 atoms and its next 14 are perfect crystal, which the lower and the upper lead continue.", "cell_A": [[7.5292, 0.0, 0.0], [-3.7646, 6.5205, 0.0], [0.0, 0.0, 33.0]], "atoms_A": [["Cu", 2.51, 2.898, 8.575], ["Cu", 1.255, 5.071, 8.575], ["Cu", 3.765, 0.724, 8.575], ["Cu", 5.019, 2.898, 8.575], ["Cu", 3.765, 5.071, 8.575], ["Cu", 6.274, 0.724, 8.575], ["Cu", 0.0, 2.898, 8.575], ["Cu", -1.255, 5.071, 8.575], ["Cu", 1.255, 0.724, 8.575], ["Cu", 1.255, 3.622, 6.5], ["Cu", 0.0, 5.796, 6.5], ["Cu", 2.51, 1.449, 6.5], ["Cu", 3.765, 3.622, 6.5], ["Cu", 2.51, 5.796, 6.5], ["Cu", 5.019, 1.449, 6.5], ["Cu", -1.255, 3.622, 6.5], ["Cu", -2.51, 5.796, 6.5], ["Cu", 0.0, 1.449, 6.5], ["Al", 5.634, 0.082, 23.918], ["Al", 2.945, 1.014, 23.918], ["Al", 0.256, 1.945, 23.918], ["Al", 5.096, 2.877, 23.918], ["Al", 2.408, 3.808, 23.918], ["Al", -0.282, 4.74, 23.918], ["Al", -2.971, 5.671, 23.918], ["Al", 7.248, 0.393, 26.212], ["Al", 4.559, 1.324, 26.212], ["Al", 1.87, 2.256, 26.212], ["Al", -0.819, 3.187, 26.212], ["Al", 4.021, 4.119, 26.212], ["Al", 1.332, 5.05, 26.212], ["Al", -1.357, 5.982, 26.212], ["Cu", 6.342, 0.816, 14.816], ["Cu", 4.998, 2.908, 14.604], ["Cu", 3.7, 5.041, 14.829], ["Cu", 1.28, 0.722, 14.92], ["Cu", -0.015, 2.989, 14.827], ["Cu", -1.327, 5.079, 14.839], ["Cu", 3.864, 0.682, 14.794], ["Cu", 2.533, 2.817, 14.816], ["Cu", 1.274, 5.07, 14.931], ["Cu", 5.025, 1.436, 12.662], ["Cu", 3.737, 3.64, 12.668], ["Cu", 2.49, 5.816, 12.749], ["Cu", 0.023, 1.471, 12.745], ["Cu", -1.244, 3.637, 12.672], ["Cu", -2.532, 5.802, 12.755], ["Cu", 2.521, 1.43, 12.741], ["Cu", 1.268, 3.635, 12.745], ["Cu", -0.005, 5.774, 12.741], ["Cu", 3.761, 2.176, 10.632], ["Cu", 2.504, 4.36, 10.638], ["Cu", 5.015, -0.005, 10.638], ["Cu", -1.247, 2.173, 10.632], ["Cu", -2.509, 4.357, 10.635], ["Cu", -0.001, 0.006, 10.662], ["Cu", 1.261, 2.178, 10.658], ["Cu", 0.008, 4.349, 10.638], ["Cu", 2.509, -0.001, 10.659], ["Al", -2.842, 5.69, 16.976], ["Al", 5.539, 0.082, 16.983], ["Al", 2.893, 1.134, 16.969], ["Al", 0.237, 1.857, 16.979], ["Al", 5.156, 2.877, 16.977], ["Al", 2.493, 3.928, 16.982], ["Al", -0.213, 4.67, 16.988], ["Al", -1.322, 5.995, 19.268], ["Al", 7.255, 0.391, 19.268], ["Al", 4.559, 1.343, 19.275], ["Al", 1.883, 2.289, 19.27], ["Al", -0.792, 3.18, 19.283], ["Al", 4.057, 4.142, 19.275], ["Al", 1.348, 5.064, 19.292], ["Al", 0.263, 6.299, 21.606], ["Al", 1.338, 0.71, 21.598], ["Al", 6.179, 1.635, 21.602], ["Al", 3.487, 2.573, 21.603], ["Al", 0.8, 3.503, 21.608], ["Al", -1.884, 4.434, 21.603], ["Al", 2.957, 5.364, 21.605]]}, "run_times": ["r²SCAN relaxation of a bulk crystal, in our DFT code, 2 runs (1 atoms): 4 to 5 s each on 8 vCPUs (AMD EPYC).", "r²SCAN relaxation of the bulk crystals on their common plane lattice, in our DFT code (1 atoms): 30 s on 8 vCPUs (AMD EPYC).", "search for the stack's forms with the learned potentials PET-MAD-XS and PET-MAD, 2 runs (80 atoms): 339 to 649 s each on 16 vCPUs (AMD EPYC).", "r²SCAN relaxation of the stack, in our DFT code, 6 runs (78 to 80 atoms): 12 to 24 s each on one H200.", "r²SCAN single point of a strained bulk crystal, in our DFT code, 2 runs (1 atoms): 12 to 17 s each on 8 vCPUs (AMD EPYC).", "r²SCAN single point, in our DFT code, 3 runs (45 to 80 atoms): 19 to 41 s each on one H200.", "r²SCAN relaxation of one of the parted halves, in our DFT code (45 atoms): 8 s on one H200.", "PBEsol relaxation of a bulk crystal, in our DFT code, 2 runs (1 atoms): 4 to 5 s each on 8 vCPUs (AMD EPYC).", "PBEsol single point, in our DFT code, 2 runs (45 to 80 atoms): 18 to 20 s each on one H200.", "RPBE relaxation of a bulk crystal, in our DFT code, 2 runs (1 atoms): 5 s each on 8 vCPUs (AMD EPYC).", "RPBE single point, in our DFT code, 2 runs (45 to 80 atoms): 14 to 19 s each on one H200.", "r²SCAN relaxation of one of the parted halves, in our DFT code (35 atoms): 18 s on 16 vCPUs (AMD EPYC).", "r²SCAN single point, in our DFT code (35 atoms): 61 s on 16 vCPUs (AMD EPYC).", "PBEsol single point, in our DFT code (35 atoms): 40 s on 16 vCPUs (AMD EPYC).", "RPBE single point, in our DFT code (35 atoms): 95 s on 16 vCPUs (Intel Xeon).", "r²SCAN transmission in our DFT code, 2 runs (160 atoms): 49 to 50 s each on one H200.", "PBEsol transmission in our DFT code (160 atoms): 48 s on one H200.", "LAK transmission in our DFT code (160 atoms): 65 s on one H200."]}